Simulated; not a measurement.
{"formula": "Zr2Rh", "space_group": "I4/mcm", "property": "surface energy and work function", "of": {"face": "(1 1 0)", "terminations": ["Zr, with 2 Rh at 0.76 Å beneath it as cut", "2 Zr, with Zr at 1.54 Å beneath it as cut"]}, "method": {"name": "r²SCAN on a slab", "program": "dft", "known_error": "In our r²SCAN tests, work functions were 0.2 eV too low on average and up to 0.7 (37 faces of 16 crystals), and five elements' mean surface energies within 21% of measurement; compounds' are untested."}, "notes": ["The surface stress is rough: in our test on one face of a metal, it went from 0.8 to 1.9 N/m with the mesh and the thickness.", "The cut breaks 34.6 Zr–Zr (3.07 to 3.57 Å) and 15.4 Zr–Rh (2.80 Å) bonds per nm², for the two new faces together.", "The slab's two sides differ, so its energy and stress are their means, and any pair of numbers is in the order of the terminations.", "The slab is bare and stoichiometric. A learned potential (PET-OMat) chose its cut and starting positions, from which r²SCAN relaxed it, with its middle held. A reconstruction may have been missed, and no other thickness was tried.", "The remaining notes are on the crystal's structure and ground state.", "A real form can lie above another if it is made at high pressure or temperature. DFT can also misrank two forms, as r²SCAN puts rutile above anatase, and hcp Co above bcc."], "values": {"mean_surface_energy_J_per_m2": 1.86, "work_function_eV": [3.5, 3.45], "mean_tensile_surface_stress_averaged_over_directions_N_per_m": 1.4, "outer_atoms_move_out_from_slab_middle_A": [{"Zr": -0.12}, {"Zr": -0.23}]}, "structure": {"cell": {"a": 6.487, "c": 5.669}, "sites": [["Zr", "8h", 0.1675, 0.6675, 0], ["Rh", "4a", 0, 0, 0.25]], "relaxed_in": "r²SCAN", "starting_structure": "a calculated one from the Materials Project", "slab": {"atoms": 18, "thickness_A": 13.8, "surface_cell": {"a": 5.39, "b": 5.39, "gamma": 116.6}}}, "ground_state": {"method": "r²SCAN", "program": "dft", "energy_above_hull_meV_per_atom": 7, "magnetic_order": "none"}, "notes_on_the_results": {"notes": ["Another cut of this face gives 1.83 J/m².", "The remaining notes are on the crystal's structure and ground state.", "The crystal lies 7 meV per atom above another structure of this formula, one built by analogy with a form of Ti₂Rh, in space group I4/mmm."]}, "run_times": {"this_property": ["The learned potential PET-OMat, first guess at the structure, which DFT may not use (6 atoms): 8 s on 4 vCPUs (AMD EPYC).", "The learned potential PET-OMat, screening and relaxations of candidate slabs, 3 runs (at most 112 atoms): from 25 s (1 face) to 3.0 min (13 faces) on 16 vCPUs, summing to 4.0 min.", "r²SCAN relaxation in a fixed cell, 4 runs (cell with vacuum): from 27 s (18 atoms, 49 k-points, 6 steps) to 73 s (30 atoms, 35 k-points, 7 steps) on 16 vCPUs (AMD EPYC), summing to 3.8 min.", "r²SCAN single point, 5 runs: from 20 s (18 atoms, 121 k-points, cell with vacuum) to 81 s (36 atoms, 66 k-points, cell with vacuum) on 16 vCPUs (AMD EPYC), summing to 4.6 min.", "r²SCAN single point, 3 runs (6 atoms): from 46 s (1,815 k-points) to 70 s (2,002 k-points) on 4 vCPUs (AMD EPYC), summing to 2.8 min.", "Together these used 3.5 vCPU-hours.", "These runs were for 4 cuts of its faces together."]}}